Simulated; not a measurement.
{"formula": "MgZr4C3", "space_group": "R-3m", "property": "optical response and colour of a metal", "method": {"name": "r²SCAN", "program": "dft", "known_error": "In our tests on 21 metals, its reflectance near 633 nm missed the measured one by 4 percentage points in the median, but by 19 to 28 in copper, TiN and AuAl₂, and in an earlier test by 38 in VN."}, "notes": ["The spectrum is that of independent particles, without local fields or spin–orbit coupling. The free electrons' damping isn't calculated, but taken as 0.1 eV. The transitions between bands are smeared by 0.1 eV, and their lifetimes, which would smooth peaks and dips, are left out.", "A reflectance is a flat surface's at normal incidence, and the colour is that of its mirror reflection in daylight. They and ε are means over polarisations. The film is free-standing and has that mean ε, and the sunlight is AM1.5G. The sphere is far smaller than the wavelength, and a value for a range is a mean over photon energy. The dip is the lowest clear local minimum from 390 to 750 nm, and its place is only rough.", "The lowest plasmon is taken as the first energy at which ε₁ rises through zero with an ε₂ under 2, or under 5 if that zero is sharp. The strongest peak of energy loss can lie far higher. Over 8 eV ε₁ often grazes zero, so the plasmon can be many eV wide, and another zero could have counted. Its energy hasn't been tested against measurement."], "values": {"unscreened_plasma_energy_of_free_electrons_eV": 2.67, "least_unscreened_plasma_energy_over_polarisations_eV": 2.15, "polarisation_of_plasmon_and_onset": "across c", "lowest_plasmon_eV": 16.1, "interband_onset_eV": null, "reflectance_percent": {"450 nm": 52, "550 nm": 50, "633 nm": 45, "650 nm": 45}, "permittivity_at_633_nm": {"ε1": 5.8, "ε2": 17}, "dip_in_reflectance": {"wavelength_nm": 660, "reflectance_percent": 45}, "interband_ε2": {"0.5 eV": 34, "0.75 eV": 31, "1 eV": 34, "1.25 eV": 22, "1.5 eV": 20, "2 eV": 17, "3 eV": 11, "5 eV": 7.7}, "colour_CIELAB": {"L*": 75, "a*": -1, "b*": -2, "C*": 2}, "sunlight_absorbed_by_an_opaque_piece_percent": 48, "daylight_through_a_10_nm_film_percent": 26, "width_of_hyperbolic_range_eV": 0.0, "absorption_of_a_small_sphere_in_water_um2_per_um3": {"400 to 700 nm": 15, "700 to 1350 nm": 6.0}, "mean_interband_ε2_from_800_to_2500_nm": 28}, "structure": {"cell": {"a": 3.342, "c": 39.792}, "sites": [["Mg", "3a", 0, 0, 0], ["Zr", "6c", 0, 0, 0.1338], ["Zr", "6c", 0, 0, 0.4011], ["C", "3b", 0, 0, 0.5], ["C", "6c", 0, 0, 0.2367]], "relaxed_in": "r²SCAN", "starting_structure": "a calculated one, made by putting other elements into a structure from the Materials Project or the Crystallography Open Database and relaxing it with the learned potential PET-OMat"}, "ground_state": {"method": "r²SCAN", "program": "dft", "energy_above_hull_meV_per_atom": 16, "magnetic_order": "none"}, "notes_on_the_results": {"notes": ["The free electrons' plasma energy is 2.67 eV (2.9 across c and 2.2 along c). The plasmon is given for light polarised across c, where the crystal conducts best. That polarisation's ε₁ first rises through zero at 0.55 eV, but with an ε₂ of 40 that is too damped to count as a plasmon. The lowest zero that is sharp, or has little loss, is the plasmon at 16.10 eV.", "Up to 8 eV, the mean ε₂ of the transitions between bands has a local peak of 40 at 0.9 eV. For light polarised across c, the ε₂ of the transitions between bands is already over 1 at 0.3 eV, the lowest energy that is looked at, so no onset is given. A clear window, in which it stays under 1 just above the plasmon, is looked for only where the plasmon lies under 5 eV.", "At 633 nm, by axis, ε is 8.0 + 12i across c and 1.4 + 25i along c. Depending on the polarisation, it reflects 40% across c and 56% along c, a contrast of 16 points.", "The absorption of a small sphere of it in water has no strong, clear peak between 0.5 and 5 eV, but rises to 55 μm² per μm³ by 5 eV. The sphere's plasmon needs ε₁ near −3.5 and a small ε₂.", "From 2.02 eV to 2.79 eV, ε₁ is negative for one polarisation and positive for another, and that is the widest of several such stretches. But to count as hyperbolic it has to be larger in size than ε₂ in both, and no such range is 0.05 eV wide. Within that stretch it comes nearest at 2.28 eV, where ε is 7.1 + 17i across c and −3.7 + 17i along c."]}, "run_times": {"this_property": ["r²SCAN single point with independent-particle optics (8 atoms, 578 k-points, 289-point k-mesh for the optics, 95 bands, k·p interpolation between the k-points): 48 s on 4 vCPUs (AMD EPYC)."]}}